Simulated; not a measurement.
{"formula": "Mn3O5F", "space_group": "Pmn2_1", "property": "magnetic ground state among collinear orders", "method": {"name": "r²SCAN+U (U = 1.7 eV on Mn)", "program": "dft", "known_error": "On oxides and halides with a U in our tests, it told rightly whether a magnet has a net moment or is an antiferromagnet in 158 of 184, missed measured ordered moments by 0.3 μB on average, and gave an order to 10 of 11 that really have none. Its competing phases and elements may have used any of our builds. Put on one zero, their energies agreed within 0.13 meV per atom in nine of ten, but about one magnetic run in fifty ended in another state."}, "notes": ["The moments are spins alone, and a site's is that within a sphere whose radius is about 0.4 of its atom's shortest bond.", "A label such as Mn1 counts that element's sites, in the structure's order.", "The polarisation is averaged over about 0.1 eV."], "caution": "Some of these results are doubtful; see the notes after them.", "structure": {"cell": {"a": 2.961, "b": 4.46, "c": 13.407}, "sites": [["Mn", "2a", 0, 0.22, 0], ["Mn", "2a", 0, 0.2209, 0.3199], ["Mn", "2a", 0, 0.2762, 0.6597], ["O", "2a", 0, 0.5358, 0.2253], ["O", "2a", 0, 0.5769, 0.5587], ["O", "2a", 0, 0.9206, 0.0957], ["O", "2a", 0, 0.9551, 0.4307], ["O", "2a", 0, 0.9679, 0.7611], ["F", "2a", 0, 0.5446, 0.8937]], "relaxed_in": "r²SCAN+U (U = 1.7 eV on Mn)", "starting_structure": "a calculated one from the Alexandria database"}, "values": {"magnetic_order": "ferromagnetic", "kind_of_order_is_decided_in_this_method": true, "net_moment_μB_per_formula_unit": 10.0, "magnetisation_T": 1.32, "site_moments_μB": {"Mn1": 2.84, "Mn2": 3.15, "Mn3": 2.93, "O1": -0.07, "O2": -0.05, "O3": -0.08, "O4": -0.05, "O5": -0.11}, "spin_polarisation_at_fermi_level_percent": 100, "whole_band_gap_of_the_insulating_spin_eV": 2.58, "list_of_orders": [{"order": "parallel spins", "energy_meV_per_magnetic_atom": 0}, {"order": "spins opposed in none of the Mn1–Mn1 pairs at 2.96 Å, none of the Mn1–Mn3 pairs at 3.42 Å, none of the Mn2–Mn3 pairs at 3.42 Å, none of the Mn1–Mn3 pairs at 3.44 Å, all of the Mn1–Mn2 pairs at 3.45 Å and all at 3.77 Å", "energy_meV_per_magnetic_atom": 19.5}, {"order": "spins opposed in none of the Mn1–Mn1 pairs at 2.96 Å, all of the Mn1–Mn3 pairs at 3.42 Å, none of the Mn2–Mn3 pairs at 3.42 Å, all of the Mn1–Mn3 pairs at 3.44 Å, none of the Mn1–Mn2 pairs at 3.45 Å and none at 3.77 Å", "energy_meV_per_magnetic_atom": 30}, {"order": "spins opposed in all of the Mn1–Mn1 pairs at 2.96 Å, half of the Mn1–Mn3 pairs at 3.42 Å, half of the Mn2–Mn3 pairs at 3.42 Å, half of the Mn1–Mn3 pairs at 3.44 Å, half of the Mn1–Mn2 pairs at 3.45 Å and half at 3.77 Å", "energy_meV_per_magnetic_atom": 93}]}, "ground_state": {"method": "r²SCAN+U", "program": "dft", "energy_above_hull_meV_per_atom": 37}, "notes_on_the_results": {"notes": ["By their coarse meshes of k-points, the list's energies can be several meV off.", "This is the lowest state found from 33 collinear starts. The list's distances and energies, per Mn, are from rougher runs with fewer k-points, on the structure relaxed from parallel spins. With the two compared states relaxed and with the full k-points, the best other state of short period (spins opposed in none of the Mn1–Mn1 pairs at 2.96 Å, all of Mn1–Mn3 at 3.42 Å, all of Mn2–Mn3 at 3.42 Å, all of Mn1–Mn3 at 3.44 Å, none of Mn1–Mn2 at 3.45 Å and none at 3.77 Å) lies 32 meV per Mn higher. An order that turns over less often, as with two layers up and two down, or unevenly, as with one spin in four, lies closer to parallel spins, at +19.5 meV per Mn in the rougher runs, but isn't counted as the best other state. At least one more order whose period is longer than the shortest in its direction lies closer too, and isn't counted either. The list leaves out further states, from +34 up.", "The best other state, which lay at +65 meV per Mn in the rougher runs, has relaxed into a structure that differs from the ground state's by a strain of up to 2.7% and shifts of up to 0.26 Å. A start with parallel spins that is relaxed from there reaches no clearly lower form.", "The electrons with a U may settle in several states, and this is the lowest that a search found in this cell.", "It is a half-metal, with its gap in the minority spin.", "The crystal comes out as a metal with its U, which suits insulators: a U favours moments, and an order of charges or orbitals that would open a gap can be missed."]}}